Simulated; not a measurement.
{"formula": "SrMg2Au3", "space_group": "Cmcm", "property": "Bader charges", "method": {"name": "r²SCAN, with Bader's analysis of the density", "program": "our DFT code", "known_error": "In our tests on over 100 crystals, our DFT code's and VASP's mean charges of an element differed by 0.01 e in the median, and by about 0.3 e at most, in perchlorates, where our DFT code's match a calculation with all the electrons."}, "notes": ["Sites are numbered by element in the order of the structure's list, and are given only where an element's atoms differ by 0.05 e or more.", "A Bader charge is not an oxidation state: in a salt it's usually smaller, and in an alloy it also counts how the atoms share the space.", "Our own script averages the atoms' charges, and gives any maximum of the density on a bond between two like atoms of a non-metal or metalloid to those atoms.", "Electrons between the atoms, as in an electride, count as an atom's unless the density has a maximum there.", "The values leave out spin–orbit coupling."], "values": {"mean_charges_e": {"Sr": 1.46, "Mg": 1.55, "Au": -1.52}, "charges_of_unlike_sites_e": {"Au1": -1.35, "Au2": -1.6}, "mean_basin_volumes_Å3": {"Sr": 20.7, "Mg": 6.4, "Au": 34.4}}, "structure": {"cell": {"a": 11.224, "b": 8.264, "c": 5.897}, "sites": [["Sr", "4c", 0, 0.1715, 0.25], ["Mg", "8e", 0.2955, 0, 0], ["Au", "4c", 0, 0.5557, 0.25], ["Au", "8g", 0.1615, 0.8048, 0.25]], "relaxed_in": "r²SCAN", "starting_structure": "a calculated one from the Alexandria database"}, "ground_state": {"method": "r²SCAN", "program": "our DFT code", "energy_above_hull_meV_per_atom": 60, "magnetic_order": "none"}, "run_times": {"this_property": ["Our DFT code, r²SCAN single point with Bader charges (12 atoms, 336 k-points): 18 s on 16 vCPUs (Intel Xeon)."]}}